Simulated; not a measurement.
{"formula": "Sc12Co6Bi", "space_group": "Im-3", "property": "plasma frequency and Fermi velocity", "method": {"name": "r²SCAN", "program": "The DFT code and BoltzTraP2 26.3.1", "known_error": "In our tests on 28 metals, its plasma frequencies missed the measured ones by 13% in the median and were mostly too high, most of all in the magnets Fe and FeSn, at 1.7 and 2.6 times the measured."}, "notes": ["BoltzTraP2 interpolated the bands from 98 irreducible k-points. The sums over the Fermi surface are at 300 K, without spin–orbit coupling. The plasma frequency is Drude's, unscreened. All electrons are taken to have one mean free path λ, which isn't calculated. Correlations that make electrons heavier are left out.", "The remaining notes are on the crystal's structure and ground state.", "r²SCAN puts the magnetic metals Cr, Fe and Co too low in energy beside many of their compounds, so one that has been made can seem unstable, most of all where that element is among its competing phases."], "caution": "The crystal's structure or ground state is in some doubt; see the notes after the results.", "values": {"plasma_frequency_eV": 2.1, "rms_fermi_velocity_1e5_m_per_s": 2.91, "resistivity_times_mean_free_path_1e-16_ohm_m2": 35.7}, "structure": {"cell": {"a": 9.005}, "sites": [["Sc", "24g", 0, 0.2023, 0.3006], ["Co", "12e", 0.1176, 0, 0.5], ["Bi", "2a", 0, 0, 0]], "relaxed_in": "r²SCAN", "starting_structure": "a calculated one from the Alexandria database"}, "ground_state": {"method": "r²SCAN", "program": "dft", "energy_above_hull_meV_per_atom": 38, "magnetic_order": "none", "kind_of_order_is_decided_in_this_method": false}, "notes_on_the_results": {"notes": ["On their own k-mesh, these sums have 0.38 states per eV and atom at the Fermi level.", "The remaining notes are on the crystal's structure and ground state.", "The magnetic order is undecided, since the lowest states are too close to rank with confidence."]}, "run_times": {"this_property": ["r²SCAN single point with band energies (19 atoms, 5×5×5 k-mesh, bands at 18 k-points): 35 s on 4 vCPUs (Intel Xeon).", "r²SCAN single point with band energies, 4 runs (19 atoms, 5×5×5 k-mesh): from 23 s (bands at 45 k-points) to 94 s (bands at 320 k-points) on 16 vCPUs, summing to 2.9 min.", "BoltzTraP2, band interpolation and Boltzmann transport, 3 runs (19 atoms, 9 bands): from 7 s (18 irreducible k-points) to 7 s (98 irreducible k-points) on 4 vCPUs (AMD EPYC), summing to 21 s.", "Together these used 51 vCPU-minutes."]}}